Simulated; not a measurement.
{"formula": "Sb2Te3", "space_group": "R-3m", "property": "a dopant's or impurity's charge states, levels and formation energy", "of": {"defect": "H on Te's site", "site": ["Te", "6c", 0, 0, 0.2145]}, "series": ["Guests on Te's site in Sb2Te3 (R-3m)", "H on Te's site in different crystals"], "results": {"r²SCAN+rVV10": {"method": {"name": "r²SCAN+rVV10 supercell at one k-point, searched from several starting structures in PBEsol, corrected for its size, and set against HSE06's band edges, with the energies of the states that are stable or nearly so from a larger supercell of 95 atoms at four k-points", "program": "VASP 6.6.1 for the supercells and the alignment of the band edges, and our DFT code for the host's permittivities, gap in HSE06 and competing phases, with our own scripts for the search, the relaxations and the size correction", "known_error": "As it's run here, 16 levels of single donors were 0.12 eV from measured ones on average, or 39% of their mean depth. It gave no value for 4 more, which may be the harder ones. For impurities of all sorts it missed our pass mark in Ge, since it lacked over a fifth of the levels and it often mistook the change from one guest to another: 29 levels were 24% of the gap off on average, and mostly too high. The tests of the method as it's run here weren't blind: the calculation, and our rules for which values count, were refined after results on those cases had been seen, though nothing was fitted to them. With earlier builds and no larger supercell, a blind test missed our pass mark on 20 donors, whose depths were 0.15 eV from measured ones on average (75% of the mean depth). Formation energies were checked only for 8 interstitial 3d metals in Si, and were 0.43 eV (16%) from measured ones on average, and mostly too low.", "formation_energies": "They are VASP's, all lowered by 0.02 eV, which is our DFT code's difference from it on single points at a charge of +1, each with its own elements. That is because VASP's PAW files here are lighter."}, "values": {"host_band_gap_in_HSE06_eV": 0.43, "stable_charges": [1, -1], "further_charges_may_be_stable": true, "transition_levels": [{"charges": "+1/-1", "above_valence_band_eV": 0.22, "below_conduction_band_eV": 0.21}], "formation_energy_with_fermi_level_at_valence_band_top_eV": {"+1": 1.93, "-1": 2.38}, "formation_energy_with_fermi_level_in_mid_gap_eV": 2.15, "growth_for_these_energies": {"favours_the_defect": "most", "chemical_potentials_from_elements_at_0_K_eV": {"H": -0.71, "Te": -0.22}, "in_equilibrium_with": ["H₂ gas at 1000 K and 1 bar", "elemental Sb"]}}, "bader_charges": {"method": "Bader's partition of r²SCAN+rVV10's density in our DFT code, on VASP's structures and spins, in units of e. They are usually much smaller than formal charges.", "by_the_cell's_charge": {"+1": {"guest": -0.33, "atom_that_it_replaces": -0.35, "nearest_neighbours": [{"element": "Sb", "count": 1, "mean_charge": 0.76, "in_the_perfect_crystal": 0.59}]}, "−1": {"guest": -0.32, "atom_that_it_replaces": -0.35, "nearest_neighbours": [{"element": "Sb", "count": 1, "mean_charge": 0.67, "in_the_perfect_crystal": 0.59}]}}}, "second_code": {"method": "Our DFT code repeated the stable states in r²SCAN+rVV10 as single points on VASP's structures and spins, with its own PAW files and its own energies of the elements. It then searched each for a lower electronic state, with the spin free and the atoms held. The structures, the band edges, any change in a larger supercell and any hydrogen-like estimate are taken from the first calculation, so those aren't checked.", "formation_energy_from_the_elements_in_mid_gap": {"VASP_eV": 1.68, "dft_eV": 1.66, "difference_as_percent": -1.1}, "search_by_charge": {"+1": "It found no state more than 0.05 eV lower.", "−1": "It found no state more than 0.05 eV lower."}}}, "HSE06": {"method": {"name": "HSE06 supercell at one k-point, with the atoms relaxed from where r²SCAN+rVV10 left them after a search in PBEsol, and corrected for its size, with r²SCAN+rVV10's changes of energy in a larger supercell of 95 atoms at four k-points", "program": "Our DFT code, after the semilocal runs in VASP 6.6.1, with our own scripts for the search, the relaxations and the size correction", "known_error": "As it's run here, 19 levels of single donors were 0.10 eV from measured ones on average, or 32% of their mean depth. It gave no value for 1 more, which may be the harder ones. For impurities of all sorts it missed our pass mark in Ge, since it lacked over a fifth of the levels and it often mistook the change from one guest to another: 30 levels were 24% of the gap off on average, and mostly too high. The tests of the method as it's run here weren't blind: the calculation, and our rules for which values count, were refined after results on those cases had been seen, though nothing was fitted to them. With an earlier build of VASP, no larger supercell and the atoms held, a blind test missed our pass mark on 20 donors, whose depths were 0.13 eV from measured ones on average (59% of the mean depth)."}, "values": {"host_band_gap_eV": 0.47, "stable_charges": null, "transition_levels": [{"charges": "+1/-1", "above_valence_band_eV": null, "below_conduction_band_eV": null}]}}, "DD-RSH-CAM": {"method": {"name": "DD-RSH-CAM supercell at one k-point, with the atoms relaxed from where r²SCAN+rVV10 left them after a search in PBEsol, and corrected for its size, with r²SCAN+rVV10's changes of energy in a larger supercell of 95 atoms at four k-points", "program": "Our DFT code, after the semilocal runs in VASP 6.6.1, with our own scripts for the search, the relaxations and the size correction", "known_error": "As it's run here, 20 levels of single donors were 0.15 eV from measured ones on average, or 50% of their mean depth, and mostly too deep. For impurities of all sorts it missed our pass mark in Ge, since it lacked over a fifth of the levels and it often mistook the change from one guest to another: 30 levels were 23% of the gap off on average, and mostly too high. The tests of the method as it's run here weren't blind: the calculation, and our rules for which values count, were refined after results on those cases had been seen, though nothing was fitted to them. With an earlier build of VASP, no larger supercell and the atoms held, a blind test missed our pass mark on 17 donors, whose depths were 0.19 eV from measured ones on average (79% of the mean depth)."}, "values": {"host_band_gap_eV": 0.28, "stable_charges": null, "transition_levels": [{"charges": "+1/-1", "above_valence_band_eV": null, "below_conduction_band_eV": null}]}}}, "agreement": "This defect has settled charges or levels only in r²SCAN+rVV10, so no other functional confirms them.", "formation_energy_from_the_elements_in_mid_gap": {"about": "The guest comes from its element at 0 K, and any atom that it replaces returns to its own, so no compound limits their chemical potentials. The Fermi level is in the middle of HSE06's gap, and each method has its own lowest charge there. The elements have r²SCAN's structures and magnetic orders in each method, but for weak moments and moves worth under 0.05 eV, and any change that r²SCAN found in a larger supercell is added in each. Unless it's noted otherwise, the r²SCAN and rev-vdW-DF2 values are VASP's, shifted by our DFT code's difference from it on single points in r²SCAN. The HSE06 value comes from the same code and supercells as its levels, with no dispersion forces. The rev-vdW-DF2 value comes from single points in VASP on r²SCAN's structures and spins, at each charge within 0.5 eV of the lowest in r²SCAN. HSE06's and rev-vdW-DF2's formation energies haven't been checked against measurements. The charge in mid-gap is +1 in r²SCAN+rVV10, −1 in rev-vdW-DF2.", "r²SCAN+rVV10": {"program": "VASP, shifted towards our DFT code", "charge": 1, "energy_eV": 1.66}, "HSE06": {"no_value": "It isn't settled in this method."}, "rev-vdW-DF2": {"program": "VASP, shifted towards our DFT code", "charge": -1, "energy_eV": 1.64}, "agreement": {"on_the_sign": "they agree", "spread_eV": 0.02, "spread_as_percent_of_the_mean_size": 1}}, "explaining_quantities": {"about": "These are for the first supercell, and the charges that came out stable, except those whose energy is only an estimate. Each functional relaxes from the last one's structure, and stops once it's predicted to gain under 8 meV more (16 in r²SCAN, after its first step), so distances may be a few hundredths of an Å off its own minimum, or still the last one's. One k-point can split bonds that should be equal, by as much as 6% for a soft centre in a narrow gap, and so a splitting of that size doesn't show a real distortion. A guest's move off its site may be false too. Orbitals are Kohn–Sham ones at the supercell's one k-point, which misses the band edges, and count from that functional's own valence-band top with no correction for the cell's charge, so they aren't transition levels. The nearest atoms needn't all be bonded.", "host_band_edges_on_r²SCAN+rVV10's_structure_with_the_mean_potentials_aligned": {"r²SCAN+rVV10": {"valence_band_top_eV": 0.0, "conduction_band_bottom_eV": 0.26}, "HSE06": {"valence_band_top_eV": -0.16, "conduction_band_bottom_eV": 0.27}}, "host_static_permittivity_in_r²SCAN_principal_values": [32.1, 232.4, 232.4], "r²SCAN+rVV10": {"moments_and_shares": "within VASP's atomic spheres", "nearest_atoms_of_the_replaced_atom_Å": {"Sb": [2.98, 3.01, 3.02]}, "by_charge": {"+1": {"nearest_atoms_Å": {"Sb": [1.79, 3.37, 3.48]}, "guest_off_its_site_Å": 1.19, "largest_move_of_a_host_atom_Å": 0.23, "the_cell's_moment_μB": 0, "highest_filled_orbital": {"eV": -0.29, "percent_on_the_guest": 0}, "lowest_empty_orbital": {"eV": 0.34, "percent_on_the_guest": 0}}, "-1": {"nearest_atoms_Å": {"Sb": [1.74], "Te": [3.26, 3.32]}, "guest_off_its_site_Å": 1.38, "largest_move_of_a_host_atom_Å": 0.52, "the_cell's_moment_μB": 0, "highest_filled_orbital": {"eV": -0.26, "percent_on_the_guest": 0}, "lowest_empty_orbital": {"eV": 0.28, "percent_on_the_guest": 0}}}}, "HSE06": {"moments_and_shares": "Hirshfeld's and Voronoi's, in our DFT code", "nearest_atoms_of_the_replaced_atom_Å": {"Sb": [2.97, 3.0, 3.0]}, "by_charge": {"+1": {"is_settled": false, "nearest_atoms_Å": {"Sb": [1.74, 3.49], "Te": [3.44]}, "guest_off_its_site_Å": 1.24, "largest_move_of_a_host_atom_Å": 0.28, "the_cell's_moment_μB": 0, "highest_filled_orbital": {"eV": -0.29, "percent_on_the_guest": 1}, "lowest_empty_orbital": {"eV": 0.67, "percent_on_the_guest": 1}}, "-1": {"is_settled": false, "nearest_atoms_Å": {"Sb": [1.73], "Te": [3.26, 3.28]}, "guest_off_its_site_Å": 1.43, "largest_move_of_a_host_atom_Å": 0.56, "the_cell's_moment_μB": 0, "highest_filled_orbital": {"eV": -0.2, "percent_on_the_guest": 2}, "lowest_empty_orbital": {"eV": 0.6, "percent_on_the_guest": 2}}}}, "DD-RSH-CAM": {"moments_and_shares": "Hirshfeld's and Voronoi's, in our DFT code", "nearest_atoms_of_the_replaced_atom_Å": {"Sb": [2.97, 3.0, 3.01]}, "by_charge": {"+1": {"is_settled": false, "nearest_atoms_Å": {"Sb": [1.75, 3.44], "Te": [3.46]}, "guest_off_its_site_Å": 1.23, "largest_move_of_a_host_atom_Å": 0.27, "the_cell's_moment_μB": 0, "highest_filled_orbital": {"eV": -0.3, "percent_on_the_guest": 1}, "lowest_empty_orbital": {"eV": 0.46, "percent_on_the_guest": 2}}, "-1": {"is_settled": false, "nearest_atoms_Å": {"Sb": [1.73], "Te": [3.25, 3.3]}, "guest_off_its_site_Å": 1.41, "largest_move_of_a_host_atom_Å": 0.52, "the_cell's_moment_μB": 0, "highest_filled_orbital": {"eV": -0.24, "percent_on_the_guest": 2}, "lowest_empty_orbital": {"eV": 0.41, "percent_on_the_guest": 2}}}}}, "structure": {"host": {"relaxed_in": "r²SCAN+rVV10", "relaxed_by": "our DFT code", "cell": {"a": 4.286, "c": 30.922}, "sites": [["Sb", "6c", 0, 0, 0.3973], ["Te", "3a", 0, 0, 0], ["Te", "6c", 0, 0, 0.2145]], "starting_structure": "a measured one from the Crystallography Open Database"}, "defect_in_r²SCAN+rVV10": {"supercell_vectors_Å": [[10.716, -3.712, 0.0], [-4.286, 2.475, -10.307], [0.0, 14.849, 0.0]], "the_16_nearest_atoms_from_the_guest_by_charge_Å": {"+1": [["Sb", 0.05, 1.49, 0.99], ["Sb", -2.23, -2.3, 1.06], ["Sb", 2.38, -2.28, 1.13], ["Te", -2.04, 2.74, -0.7], ["Te", 2.21, 2.69, -0.72], ["Te", -2.06, 0.3, 3.01], ["Te", 2.2, 0.3, 3.02], ["Te", -2.09, 0.28, -3.62], ["Te", 2.15, 0.32, -3.59], ["Te", -4.21, -0.97, -0.72], ["Sb", -4.16, 1.5, 1.01], ["Te", 4.4, -0.98, -0.66], ["Te", 0.04, -3.42, 3.01], ["Sb", 4.36, 1.51, 1.02], ["Sb", 0.09, -0.95, 4.97], ["Te", 0.05, -3.44, -3.72]], "-1": [["Sb", 0.95, -0.49, 1.37], ["Te", 1.07, -3.08, 0.11], ["Te", 3.23, 0.76, 0.11], ["Te", 0.85, 1.99, -2.69], ["Te", -1.12, -1.68, -2.83], ["Sb", -1.32, 3.0, 1.73], ["Sb", -3.24, -0.26, 1.82], ["Te", -3.24, -2.81, 0.23], ["Te", -1.14, -1.66, 3.9], ["Te", 0.97, 2.0, 3.88], ["Te", 3.13, -1.67, -2.75], ["Te", 0.91, 4.41, 0.22], ["Sb", 0.93, -0.41, -4.52], ["Sb", -1.2, -4.13, 1.94], ["Te", -3.3, 2.01, -2.72], ["Sb", 3.06, 3.27, 1.96]]}}}, "notes": {"on all the methods": ["Charges from +1 to −1 were calculated, in a supercell of 50 atoms whose images lie 11.3 Å apart. There, at one mean-value k-point, away from Γ, VASP relaxed 51 defect structures with PBEsol, and then, with r²SCAN+rVV10, the best at each charge that the defect held. A relaxation stops, often at its first step in the second functional, once it is predicted to gain under 4 meV more in the first or 8 meV in the second (16 after its first step), and that gain is counted. One that runs out of steps may have up to 50 meV left. The size correction (after Kumagai and Oba) uses a static permittivity of 32 to over 200 by axis. Across a direct gap of only 0.29 eV that permittivity may be too large, and so the correction too small. It may also be unconverged. Of the structures in PBEsol, 24 began from random distortions on the reported site, at charges of +1 and −1. Where PBEsol left other forms near the best there, the lowest few were relaxed in r²SCAN+rVV10 too. Last, two in PBEsol began from the best structure of a nearby charge. That stage found no clearly lower state that is counted. Each of two sites of Te had its own search through the charges. The numbers here are for the site Te2, on which the defect costs least in PBEsol at a charge of +1.", "No sure result came of the search for a distortion that traps an electron at a charge of +1, so a lower state at a charge of 0 may have been missed.", "The levels on the other site are only for information, and are from r²SCAN+rVV10's energies in the first supercell, counted from HSE06's valence-band top. On Te1 it costs 0.15 eV more in mid-gap, and has (+1/−1) at 0.16 eV.", "Only the nearest neighbours are listed, so longer bonds may be left out.", "An element's sites are numbered in the order in which the structure lists them.", "Every value leaves out spin–orbit coupling, which in r²SCAN+rVV10 narrows the host's gap by 0.16 eV (59%).", "The host was relaxed with its symmetry kept. On a coarser k-mesh that both codes took, VASP's gap with the supercell's PAW files differs from our DFT code's in HSE06 by −0.080 eV (−18.4%), and in DD-RSH-CAM by −0.078 eV (−27.9%). The conduction-band bottom is set by our DFT code's gap, so depths below it from VASP's cells would change by as much against VASP's own.", "DD-RSH-CAM's share of exact exchange comes from the electronic permittivity in r²SCAN, and wasn't made self-consistent. Fitted to the screening in the random-phase approximation on r²SCAN's bands, its inverse range is 1.18 Å⁻¹.", "Spin–orbit coupling closes the host's gap in r²SCAN, or nearly does, and may invert its bands, so that gap's change may understate how far the edges move.", "The search can still miss a lower structure. In 91 settled defects of a random sample, twelve further random starting structures at each charge that they held lowered the least energy at some Fermi level by over 0.1 eV in 11, in r²SCAN's first supercell. The median of those falls was 0.4 eV (17% of the gap), and the largest 1.9 eV. Counting unstable charges too, 27 of 424 states fell by over 0.1 eV. This record's values include no such further random structures.", "To scale any error here, 0.1 eV is 23% of this crystal's gap in HSE06. The tests and other runs of ours that the methods' notes cite mostly used earlier builds of the programs."], "on r²SCAN+rVV10": ["Aligned by the mean electrostatic potential, HSE06's valence-band top lies 0.16 eV below r²SCAN+rVV10's, and its conduction-band bottom 0.02 eV above r²SCAN+rVV10's, whose gap is 0.26 eV with the supercell's settings. Unless it is said below, a deep level stays put while those edges move, so its depth changes by that edge's shift.", "With r²SCAN+rVV10, VASP also relaxed the states that are stable or nearly so in a larger supercell, of 95 atoms whose images lie 14.9 Å apart, and corrected them likewise. That changed their energies by +0.07 eV at +1 and +0.08 eV at −1. In that cell they and the perfect crystal were last relaxed with four k-points in place of one, which by itself changed their energies by up to 0.14 eV. The results include those changes, while the structures are the first cell's. Any other charge takes the change of the nearest one that was repeated. Counting from the valence-band top, the first cell alone gave (+1/−1) unsettled at 0.22 eV.", "The level (+1/−1) is where those two charges cross, but the charge 0 may be stable between them, since no sure result came of the search for a distortion that traps its electron. The charge of −1 may not be stable at all, since the state at a charge of 0 may lie lower.", "At a charge of +1, it has 1 Sb at 1.79 Å, where Te had 3 Sb at 3.00 Å (of which 2 Sb are now 3.37 to 3.48 Å away), and lies 1.2 Å off the site. At a charge of −1, it has 1 Sb at 1.74 Å, where Te had 3 Sb at 3.00 Å (of which 2 Sb are now 3.72 Å away), and lies 1.4 Å off the site.", "These further numbers aren't settled. With a calculated band mass of 0.28 free-electron masses, a hydrogen-like model would bind the electron at a charge of 0 by under 0.01 eV.", "H₂ is taken as no richer than at 1000 K and 1 bar, and all else is at 0 K.", "The chemical potentials rest on energies at 0 K in r²SCAN+rVV10, by our DFT code, of the elements, the host and any competing phases, each relaxed within its symmetry and searched for lower magnetic states in small cells. Those phases were picked from lists of known and predicted crystals by earlier calculations and learned potentials' estimates, so one may have been missed. Unmeasured cells that seem to be only the host with a little of the guest weren't counted."], "on HSE06": ["Our DFT code then relaxed the perfect cell and two of the defect's structures in HSE06, on the same lattice but without dispersion forces. The perfect cell's atoms moved by up to 0.04 Å, which gained 0.04 eV, and the defect's structures were given the same moves beforehand. The valence-band top and the gap of 0.47 eV are HSE06's by our DFT code for the crystal's own cell, whose atoms were relaxed likewise, but on a k-mesh and with its symmetry kept. That widened the gap by 0.04 eV.", "At each structure's end our DFT code searched for a lower electronic state, with the net spin free. The atoms were held in that search, so it can miss a state that is lower only once they have moved. For the states that count it found none more than 0.03 eV lower.", "With r²SCAN+rVV10, VASP also relaxed the states that are stable or nearly so in a larger supercell, of 95 atoms whose images lie 14.9 Å apart, and corrected them likewise. That changed their energies by +0.07 eV at +1 and +0.08 eV at −1. In that cell they and the perfect crystal were last relaxed with four k-points in place of one, which by itself changed their energies by up to 0.14 eV. HSE06 wasn't run in that cell, and its energies at those charges are given the same changes. Any other charge takes the change of the nearest one that was repeated.", "As the Fermi level rises through the gap, the defect's charge seems to go from +1 to −1. (+1/−1) isn't settled: at a charge of 0, no sure result came of the search for a distortion that traps its electron. Whatever that state's energy, the charges +1 and −1 cross 0.33 eV above the valence-band top and 0.15 eV below the conduction-band bottom, so the donor level is at least that deep. The charge of −1 may not be stable at all, since the state at a charge of 0 may lie lower.", "Counting from the valence-band top, the study from r²SCAN+rVV10's energies, in HSE06's gap of 0.43 eV on r²SCAN's structure, has (+1/−1) unsettled at 0.22 eV.", "At a charge of +1, it has 1 Sb at 1.74 Å, where Te had 3 Sb at 2.99 Å (of which 2 Sb are now 3.49 to 3.58 Å away), and lies 1.2 Å off the site. At a charge of −1, it has 1 Sb at 1.73 Å, where Te had 3 Sb at 2.99 Å (of which 2 Sb are now 3.75 to 3.82 Å away), and lies 1.4 Å off the site.", "The defect's own relaxation in HSE06 gained 0.03 eV at +1 and 0.04 eV at −1."], "on DD-RSH-CAM": ["Our DFT code then relaxed the perfect cell and two of the defect's structures in DD-RSH-CAM, on the same lattice but without dispersion forces. The perfect cell's atoms moved by up to 0.01 Å, which gained 0.00 eV, and the defect's structures were given the same moves beforehand. The valence-band top and the gap of 0.28 eV are DD-RSH-CAM's by our DFT code for the crystal's own cell, whose atoms were relaxed likewise, but on a k-mesh and with its symmetry kept. That hardly changed the gap. DD-RSH-CAM's share of exact exchange falls from 100% at short range to 3% at long range, which is the inverse of the crystal's electronic permittivity, and is half way between at 0.4 Å.", "At each structure's end our DFT code searched for a lower electronic state, with the net spin free. The atoms were held in that search, so it can miss a state that is lower only once they have moved. For the states that count it found none more than 0.03 eV lower.", "With r²SCAN+rVV10, VASP also relaxed the states that are stable or nearly so in a larger supercell, of 95 atoms whose images lie 14.9 Å apart, and corrected them likewise. That changed their energies by +0.07 eV at +1 and +0.08 eV at −1. In that cell they and the perfect crystal were last relaxed with four k-points in place of one, which by itself changed their energies by up to 0.14 eV. DD-RSH-CAM wasn't run in that cell, and its energies at those charges are given the same changes. Any other charge takes the change of the nearest one that was repeated.", "As the Fermi level rises through the gap, the defect's charge seems to go from +1 to −1. (+1/−1) isn't settled: at a charge of 0, no sure result came of the search for a distortion that traps its electron. Whatever that state's energy, the charges +1 and −1 cross 0.18 eV above the valence-band top and 0.10 eV below the conduction-band bottom, so the donor level is at least that deep. The charge of −1 may not be stable at all, since the state at a charge of 0 may lie lower.", "Counting from the valence-band top, the study from r²SCAN+rVV10's energies, in HSE06's gap of 0.4 eV, has (+1/−1) unsettled at 0.22 eV.", "At a charge of +1, it has 1 Sb at 1.75 Å, where Te had 3 Sb at 2.99 Å (of which 2 Sb are now 3.44 to 3.54 Å away), and lies 1.2 Å off the site. At a charge of −1, it has 1 Sb at 1.73 Å, where Te had 3 Sb at 2.99 Å (of which 2 Sb are now 3.75 Å away), and lies 1.4 Å off the site.", "The defect's own relaxation in DD-RSH-CAM gained 0.02 eV at +1 and 0.01 eV at −1."]}, "run_times": ["HSE06 single point, with a search for lower states, in our DFT code (50 atoms): 1,384 s on 8 vCPUs (Intel Xeon).", "HSE06 relaxation, with a search for lower states, in our DFT code, 3 runs (50 atoms): 777 to 1,269 s each on 8 vCPUs (Intel Xeon).", "HSE06 band edges of the host in our DFT code, 2 runs (5 atoms): 34 to 36 s each on 16 vCPUs (Intel Xeon).", "HSE06 relaxation of the host's own cell in our DFT code (5 atoms): 22 s on 8 vCPUs (Intel Xeon).", "DD-RSH-CAM single point, with a search for lower states, in our DFT code (50 atoms): 1,179 s on 8 vCPUs (Intel Xeon).", "DD-RSH-CAM relaxation, with a search for lower states, in our DFT code, 3 runs (50 atoms): 756 to 2,463 s each on 8 vCPUs (Intel Xeon).", "DD-RSH-CAM band edges of the host in our DFT code, 2 runs (5 atoms): 21 to 30 s each on 16 vCPUs (AMD EPYC, Intel Xeon).", "DD-RSH-CAM relaxation of the host's own cell in our DFT code (5 atoms): 43 s on 8 vCPUs (Intel Xeon).", "HSE06 single point of a reference in our DFT code, 2 runs (2 to 3 atoms): 5 to 46 s each on 8 vCPUs (AMD EPYC).", "r²SCAN+rVV10 single point, with a search for lower states, in our DFT code, 3 runs (50 atoms): 76 to 121 s each on 8 vCPUs (AMD EPYC, Intel Xeon).", "r²SCAN+rVV10 single point of a reference in our DFT code, 2 runs (2 to 3 atoms): 4 to 7 s each on 8 vCPUs (AMD EPYC)."]}